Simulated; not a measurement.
{"material": "amorphous Ti₅₀Ta₂₆Zr₂₄ oxide", "nominal_atomic_percent": {"O": 68.05, "Ta": 8.31, "Ti": 15.97, "Zr": 7.67}, "how_its_cells_were_made": "The learned potential PET-MAD-S 1.6 cooled 6 melts of about 100 atoms (starting temperature 3600 to 4200 K) at 78 to 93 K/ps, with its pressure corrected to DFT's, to 45% of their starting temperature, and then to 300 K in a few ps. VASP, in r²SCAN+rVV10 without spin, then relaxed each glass's atoms and volume at 0 K. Springs kept the hot anions from pairing. So fast a quench leaves more disorder than a real glass has, and the composition may really crystallise or unmix.", "cell": "Number 3 of 6. One cell's values scatter about the glass's.", "atoms_in_the_cell": {"O": 66, "Ta": 8, "Ti": 16, "Zr": 7}, "structure": {"method": "A learned potential's quench, last relaxed in r²SCAN+rVV10 by our DFT code.", "cubic_cell_side_angstrom": 10.378, "positions_angstrom": {"O": [[2.28, 1.39, 5.66], [8.85, 1.48, 2.56], [0.93, 3.72, 8.94], [5.45, 6.47, 0.37], [8.03, 1.44, 5.34], [3.17, 3.42, 3.42], [4.87, 9.74, 7.73], [5.01, 2.02, 5.5], [8.2, 5.79, 10.29], [7.65, 8.08, 6.38], [10.12, 10.12, 6.15], [8.43, 4.46, 4.89], [1.79, 1.14, 3.0], [5.88, 0.33, 9.98], [1.01, 9.37, 0.08], [0.15, 4.5, 0.88], [8.76, 8.46, 0.83], [10.27, 2.41, 5.53], [3.4, 0.53, 0.91], [4.69, 8.0, 5.53], [5.22, 4.67, 4.71], [7.45, 8.28, 9.05], [6.94, 2.83, 3.77], [4.22, 10.26, 4.07], [5.53, 4.43, 2.21], [3.01, 3.11, 0.04], [10.16, 5.04, 7.02], [5.42, 2.14, 8.06], [5.03, 1.64, 2.55], [8.48, 0.44, 0.22], [6.95, 6.39, 4.86], [3.11, 5.22, 8.98], [1.76, 7.21, 7.45], [6.68, 10.1, 2.77], [3.01, 3.0, 7.65], [6.37, 10.03, 5.59], [10.24, 6.67, 2.65], [0.14, 3.18, 3.22], [8.42, 4.19, 2.33], [8.5, 3.06, 10.32], [0.02, 9.67, 2.53], [0.73, 1.69, 0.57], [8.47, 2.75, 7.87], [7.37, 6.4, 2.49], [2.14, 6.95, 0.56], [8.5, 8.69, 3.66], [10.07, 7.42, 5.5], [3.51, 5.91, 6.42], [10.23, 8.61, 8.33], [4.69, 8.82, 0.74], [1.5, 8.62, 4.54], [3.2, 6.58, 3.66], [2.75, 9.31, 6.44], [7.93, 5.73, 7.9], [3.23, 5.02, 1.44], [1.92, 4.24, 5.38], [0.29, 1.23, 8.21], [2.8, 8.94, 2.38], [0.54, 6.11, 9.36], [5.04, 8.15, 3.06], [3.2, 8.38, 9.04], [7.95, 0.16, 8.03], [5.49, 2.92, 0.1], [5.51, 7.37, 7.94], [5.73, 4.81, 8.62], [2.99, 0.76, 8.78]], "Ta": [[3.74, 7.75, 7.23], [4.4, 3.54, 8.95], [6.81, 4.83, 3.64], [9.76, 2.79, 1.37], [4.27, 3.18, 1.7], [1.66, 2.49, 4.31], [6.55, 6.41, 9.29], [8.51, 9.95, 2.04]], "Ti": [[6.11, 1.26, 4.45], [8.84, 2.75, 4.24], [3.37, 8.64, 4.32], [10.3, 8.1, 3.68], [8.92, 9.27, 9.51], [1.91, 5.06, 0.08], [1.38, 7.84, 9.41], [8.85, 5.88, 1.67], [6.72, 9.2, 7.39], [1.71, 10.27, 1.6], [4.69, 10.07, 2.21], [4.26, 9.98, 9.71], [1.54, 1.92, 9.18], [9.29, 1.4, 6.79], [0.77, 8.75, 6.43], [3.5, 5.1, 4.66]], "Zr": [[3.89, 7.02, 1.64], [3.81, 1.04, 6.85], [9.34, 4.56, 8.91], [1.77, 4.96, 7.32], [6.58, 8.37, 4.41], [7.12, 1.79, 9.31], [8.61, 6.15, 6.11]]}}, "density": {"method": "The volume that VASP's r²SCAN+rVV10 gave after the learned potential's quench.", "known_error": "It was 4% from the measured density (root mean square) in 45 oxide glasses and dense films.", "g_per_cm3": 5.81}, "thermal_conductivity": {"method": "Calculated by the harmonic theory of Allen and Feldman, in r²SCAN+rVV10 without spin, by our plane-wave PAW DFT code. That relaxed the cell's atoms again at its volume, to 0.003 eV/Å, and found its force constants by perturbation theory, at 500 eV and Γ. They were interpolated to 4×4×4 wavevectors, with the long-ranged forces of the Born charges. A mode's diffusivity sums its couplings to the others by the heat flux, and we gave that sum's delta function a Gaussian's standard deviation of 1.3 meV, which is four spacings of the lower half of the modes. The modes have Bose–Einstein statistics, and the structure is frozen at every temperature. Anharmonicity, the long free paths of sound waves, any electrons' heat and a film's interfaces are left out.", "known_error": "It usually reads low, and it failed its check on films. For about 55 bulk oxide glasses at room temperature, it gave a median 0.8 of the measured value, and 0.65 to 1.1 for eight in ten. About a quarter of those were measured as diffusivities, which we multiplied by our own heat capacities. For 19 oxide and nitride films the median was 0.8 too, but that range was 0.5 to 1.6, and it predicted the changes between one laboratory's films no better than assuming none. In–Zn and In–Ga–Zn oxides read 0.45 to 0.75, and no oxide of Hf or Zr could be checked. Other temperatures are nearly unchecked, and the cold values can be much lower still, as Si₃N₄'s was at 100 K.", "at_300_k_w_per_m_k": 1.05, "along_x_y_and_z_at_300_k_w_per_m_k": [1.1, 0.916, 1.14], "by_temperature_w_per_m_k": {"100 K": 0.469, "150 K": 0.689, "200 K": 0.851, "250 K": 0.968, "300 K": 1.05, "400 K": 1.16, "500 K": 1.22, "600 K": 1.26}}, "dielectric_response": {"method": "Perturbation theory in r²SCAN+rVV10 by our DFT code, on a shifted 2×2×2 mesh, with the ions' part from the harmonic modes at Γ. One soft mode can dominate that part in a cell.", "known_error": "These weren't themselves checked against measurements. In 356 oxide cells both constants were a median 2% above those of a method in VASP, whose static constant erred by about 25% against measured oxides. That one was 1.6 to 1.8 times too high for five of nine films with much La or Zr, and only 0.4 to 0.6 of the four highest measured constants, those of Nb₂O₅, SrTa₂O₆, LaLuO₃ and a bismuth borate.", "electronic_dielectric_constant": 5.34, "static_dielectric_constant": 27.0, "mean_born_charges_e": {"O": -2.62, "Ta": 6.55, "Ti": 5.1, "Zr": 5.61}}, "run_times": ["r²SCAN+rVV10 relaxation, perturbation theory with a field and Allen–Feldman sums in our DFT code (97 atoms): 533 s on 16 vCPUs (AMD EPYC)."]}